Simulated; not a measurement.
{"formula": "Mn3Si2Te6", "space_group": "P-31c", "property": "magnetic ordering temperature, exchange couplings and magnons", "method": {"name": "r²SCAN linear response, with a classical Monte Carlo", "program": "The DFT code and UppASD 6.0.2", "known_error": "On insulators it came within a fifth of the measured ordering temperature for 10 of 16 in our first test, but within a quarter for only 3 of 11 in a second, where it gave 0.5 to 5 times the measured one."}, "notes": ["The spins are turned slightly, with all the electrons free to relax, and the energy is mapped on E = −Σ J e·e over pairs of unit vectors, so a positive J favours parallel spins.", "In a ferrimagnet the Curie–Weiss temperature describes only the susceptibility far above the transition, and says little about the transition itself.", "The response is on a k-mesh of 75 points, with 232 empty bands and a smearing of 0.05 eV.", "The Curie–Weiss temperature is much rougher than an ordering temperature, and can have the wrong sign where couplings compete.", "A coupling's neighbours are the number of such pairs that an atom of its first site has, on average.", "With the same couplings, quantum spins S would have mean-field and Curie–Weiss temperatures (S + 1)/S times as large as these classical ones.", "For Cr, Mn, Fe and Ni, r²SCAN's couplings are about 1.1 to 1.7 times too strong (judging by Alaei et al., arXiv:2504.15764). Classical spins order too low, which partly hides that in the temperature.", "An element's sites are numbered as they come in the structure.", "The values leave out spin–orbit coupling.", "The remaining notes are on the crystal's structure and ground state.", "Without a U, the gap in r²SCAN+rVV10 of a compound with moments on an open d shell can be several times too narrow.", "With spin–orbit coupling a gap in r²SCAN+rVV10 is usually too narrow, so it needn't be nearer the real one than the gap without.", "r²SCAN+rVV10 can choose the wrong magnetic order, or give one to a crystal that really has none."], "caution": "The crystal's structure or ground state is in some doubt; see the notes after the results.", "structure": {"cell": {"a": 7.026, "c": 14.075}, "sites": [["Mn", "2c", "1/3", "2/3", 0.25], ["Mn", "4f", "1/3", "2/3", 0.0018], ["Si", "4e", 0, 0, 0.0824], ["Te", "12i", 0.0024, 0.347, 0.6281]], "relaxed_in": "r²SCAN+rVV10", "starting_structure": "a calculated one from the Open Quantum Materials Database"}, "values": {"curie_temperature_K": 102, "mean_field_temperature_K": 202, "curie_weiss_temperature_K": -265, "model_keeps_the_order": true, "magnon_bandwidth_meV": 34, "spin_wave_stiffness_meV_Å2": 82, "exchange_stiffness_pJ_per_m": 0.55, "mean_spins_with_what_they_induce_μB": {"Mn1": 4.81, "Mn2": 4.9}, "chief_couplings": [{"pair": "Mn1–Mn2", "distance_Å": 3.49, "neighbours": 2, "spins": "opposed", "J_meV": -22.0}, {"pair": "Mn1–Mn2", "distance_Å": 5.39, "neighbours": 6, "spins": "opposed", "J_meV": -6.6}, {"pair": "Mn1–Mn2", "distance_Å": 8.85, "neighbours": 6, "spins": "opposed", "J_meV": -0.46}, {"pair": "Mn2–Mn2", "distance_Å": 4.06, "neighbours": 3, "spins": "parallel", "J_meV": -1.9}, {"pair": "Mn2–Mn2", "distance_Å": 8.12, "neighbours": 3, "spins": "parallel", "J_meV": -1.7}, {"pair": "Mn2–Mn2", "distance_Å": 8.12, "neighbours": 6, "spins": "parallel", "J_meV": -0.2}]}, "ground_state": {"method": "r²SCAN+rVV10", "program": "dft", "energy_above_hull_meV_per_atom": 3, "magnetic_order": "ferrimagnetic"}, "notes_on_the_results": {"notes": ["In this calculation it is an insulator.", "All of one atom's couplings add up to: Mn1 +83.3, Mn2 +28.2 meV. In such a sum each counts as positive where it favours this order. The model fades them out between 7 and 14 Å, and each sum is of the faded ones, though the chief couplings are given whole. In the model, parallel spins lie 58 meV per spin above this order, with the structure held.", "In the model this order is stable against every small turn, so no spiral, canting or other order lies lower.", "The magnons are from linear spin-wave theory without anisotropy. Their stiffness is the geometric mean of three principal values that run from 41 to 330 meV Å².", "The remaining notes are on the crystal's structure and ground state.", "In rougher runs, whose k-points may differ, another magnetic order has nearly the lowest one's energy, and a gap in r²SCAN+rVV10 that is about 0.4 eV wider.", "The ground state's band edges weren't searched for again with spin–orbit coupling, so its gap with that may be too wide."]}, "run_times": {"this_property": ["r²SCAN single point (22 atoms, 32 k-points, spin-polarised, light settings): 25 s on 4 vCPUs (AMD EPYC).", "r²SCAN single point with exchange couplings (22 atoms, 75 k-points, spin-polarised): 9.2 min on 16 vCPUs (AMD EPYC).", "UppASD, classical Heisenberg Monte Carlo temperature scan with the model's ground state and spin waves (6 spins and 312 couplings per cell, supercells of some thousands of spins): 26 s on 16 vCPUs (AMD EPYC).", "Together these used 2.6 vCPU-hours."]}}